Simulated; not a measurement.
{"formula": "Ta4SiC2As", "space_group": "P-6m2", "property": "optical response and colour of a metal", "method": {"name": "r²SCAN", "program": "dft", "known_error": "In our tests on 21 metals, its reflectance near 633 nm missed the measured one by 4 percentage points in the median, but by 19 to 28 in copper, TiN and AuAl₂, and in an earlier test by 38 in VN."}, "notes": ["The spectrum is that of independent particles, without local fields or spin–orbit coupling. The free electrons' damping isn't calculated, but taken as 0.1 eV. The transitions between bands are smeared by 0.1 eV, and their lifetimes, which would smooth peaks and dips, are left out.", "A reflectance is a flat surface's at normal incidence, and the colour is that of its mirror reflection in daylight. They and ε are means over polarisations. The film is free-standing and has that mean ε, and the sunlight is AM1.5G. The sphere is far smaller than the wavelength, and a value for a range is a mean over photon energy.", "The lowest plasmon is taken as the first energy at which ε₁ rises through zero with an ε₂ under 2, or under 5 if that zero is sharp. The strongest peak of energy loss can lie far higher. Over 8 eV ε₁ often grazes zero, so the plasmon can be many eV wide, and another zero could have counted. Its energy hasn't been tested against measurement."], "values": {"unscreened_plasma_energy_of_free_electrons_eV": 4.23, "least_unscreened_plasma_energy_over_polarisations_eV": 4.08, "polarisation_of_plasmon_and_onset": "none, as they are those of the mean ε", "lowest_plasmon_eV": 22.06, "interband_onset_eV": null, "reflectance_percent": {"450 nm": 49, "550 nm": 54, "633 nm": 58, "650 nm": 57}, "permittivity_at_633_nm": {"ε1": 0.86, "ε2": 27}, "interband_ε2": {"0.5 eV": 43, "0.75 eV": 27, "1 eV": 34, "1.25 eV": 34, "1.5 eV": 31, "2 eV": 27, "3 eV": 16, "5 eV": 11}, "colour_CIELAB": {"L*": 79, "a*": 4, "b*": 5, "C*": 7}, "sunlight_absorbed_by_an_opaque_piece_percent": 43, "daylight_through_a_10_nm_film_percent": 23, "width_of_hyperbolic_range_eV": 0.0, "absorption_of_a_small_sphere_in_water_um2_per_um3": {"400 to 700 nm": 13, "700 to 1350 nm": 4.0}, "mean_interband_ε2_from_800_to_2500_nm": 32}, "structure": {"cell": {"a": 3.289, "c": 11.93}, "sites": [["Ta", "2g", 0, 0, 0.3449], ["Ta", "2h", "1/3", "2/3", 0.1527], ["Si", "1a", 0, 0, 0], ["C", "2i", "2/3", "1/3", 0.2494], ["As", "1d", "1/3", "2/3", 0.5]], "relaxed_in": "r²SCAN", "starting_structure": "a calculated one from the Open Quantum Materials Database"}, "ground_state": {"method": "r²SCAN", "program": "dft", "energy_above_hull_meV_per_atom": 49, "magnetic_order": "none"}, "notes_on_the_results": {"notes": ["The free electrons' plasma energy is 4.23 eV (4.1 across c and 4.5 along c). The mean ε₁ first rises through zero at 0.77 eV, but with an ε₂ of 30 that is too damped to count as a plasmon. The lowest zero that is sharp, or has little loss, is the plasmon at 22.06 eV.", "Up to 8 eV, the mean ε₂ of the transitions between bands has a local peak of 36 at 1.2 eV. It is already over 1 at 0.3 eV, the lowest energy that is looked at, so no onset is given. A clear window, in which it stays under 1 just above the plasmon, is looked for only where the plasmon lies under 5 eV.", "At 633 nm, by axis, ε is 3.7 + 25i across c and −4.7 + 32i along c. Depending on the polarisation, it reflects 55% across c and 64% along c, a contrast of 9 points.", "The absorption of a small sphere of it in water has no strong, clear peak between 0.5 and 5 eV, but rises to 45 μm² per μm³ by 5 eV. The sphere's plasmon needs ε₁ near −3.5 and a small ε₂.", "From 1.52 eV to 2.87 eV, ε₁ is negative for one polarisation and positive for another, and that is the widest of several such stretches. But to count as hyperbolic it has to be larger in size than ε₂ in both, and no such range is 0.05 eV wide. Within that stretch it comes nearest at 2.39 eV, where ε is 5.1 + 14i across c and −5.6 + 17i along c."]}, "run_times": {"this_property": ["r²SCAN single point with independent-particle optics (8 atoms, 676 k-points, 97 bands, k·p interpolation between the k-points): 75 s on 4 vCPUs (AMD EPYC)."]}}